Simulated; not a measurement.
{"formula": "Ag2TeSe2S", "space_group": "Cc", "property": "orbital make-up of the electronic states", "method": {"name": "r²SCAN+rVV10, with Löwdin's projections of the states", "program": "our DFT code", "known_error": "In our tests on 61 crystals, our DFT code and VASP agreed within 0.05 eV on a centre and 1 point on a share nine times in ten, but another choice of orbitals often changes a share by 10 to 60% of itself, and typically moves a centre by 0.1 eV, or by 0.3 for an early metal's d and 0.7 for a metal's p."}, "notes": ["Our DFT code projects the states on free atoms' orbitals, made orthogonal by Löwdin's method, and our own script averages over energy, so counts and shares are approximate.", "A shell's centre is the mean energy of the middle 80% of its filled states, over all its element's atoms, and its marks are the means around their 10% and 90% points. Its count includes its share of the bonds, so a formally empty shell has one too.", "The shares of the highest filled and the lowest empty state are means over any states that are degenerate with them. Those within 0.3 eV can differ, since a flatter band nearby can outweigh that state.", "The rest of the states lies in shells that aren't named, such as most elements' outer s, or in no orbital, as between the atoms. Most metals' empty p shells aren't projected on, so their neighbours' counts and shares take in part of that weight.", "These states are calculated without spin–orbit coupling, which would split Se 4p and Te 5p.", "The remaining notes are on the crystal's structure and ground state.", "r²SCAN+rVV10 puts Cu's and Ag's filled d levels too high, so such a compound's gap is typically 0.6 to 1.1 eV too narrow, and can close."], "caution": "The crystal's structure or ground state is in some doubt; see the notes after the results.", "values": {"filled_shells": {"Ag 4d": {"electrons_per_atom": 9.8, "centre_eV": -3.64, "lower_mark_eV": -4.7, "upper_mark_eV": -2.2}, "Te 5s": {"electrons_per_atom": 1.9, "centre_eV": -12.34, "lower_mark_eV": -15.5, "upper_mark_eV": -5.6}, "Te 5p": {"electrons_per_atom": 3.3, "centre_eV": null, "lower_mark_eV": null, "upper_mark_eV": -2.1}, "Se 4p": {"electrons_per_atom": 4.6, "centre_eV": -3.22, "lower_mark_eV": -5.9, "upper_mark_eV": -0.8}, "S 3p": {"electrons_per_atom": 4.7, "centre_eV": -3.54, "lower_mark_eV": -6.2, "upper_mark_eV": -1.0}}, "shares_within_0.3_eV_of_the_valence_band_top_percent": {"Se 4p": 56, "Ag 4d": 23, "S 3p": 11, "Te 5p": 4, "Te 5s": 1, "the rest": 4}, "shares_within_0.3_eV_of_the_conduction_band_bottom_percent": {"Te 5p": 40, "Se 4p": 21, "S 3p": 17, "Ag 4d": 3, "Te 5s": 3, "the rest": 17}, "shares_of_the_highest_filled_state_percent": {"Se 4p": 54, "Ag 4d": 24, "S 3p": 15, "Te 5p": 3, "the rest": 4}, "shares_of_the_lowest_empty_state_percent": {"Te 5p": 44, "S 3p": 17, "Se 4p": 16, "Ag 4d": 3, "Te 5s": 1, "the rest": 20}}, "structure": {"cell": {"a": 6.878, "b": 11.941, "c": 7.111, "beta": 109.35}, "sites": [["Ag", "4a", -0.0087, 0.0714, -0.014], ["Ag", "4a", 0, 0.2633, 0.5], ["Te", "4a", -0.0012, 0.4154, 1.0071], ["Se", "4a", 0.2067, 0.244, 0.1808], ["Se", "4a", 0.2404, 0.102, 0.7061], ["S", "4a", 0.2353, 0.4462, 0.7063]], "relaxed_in": "r²SCAN+rVV10", "starting_structure": "a calculated one from the Open Quantum Materials Database"}, "ground_state": {"method": "r²SCAN+rVV10", "program": "our DFT code", "energy_above_hull_meV_per_atom": 15, "magnetic_order": "none"}, "notes_on_the_results": {"notes": ["Part of Te 5p lies far down, among the s bands, which pull its lower mark down to −11.4 eV, and can pull its centre too, which comes out at −5.26 eV, so neither is given as a value.", "Energies are from the valence-band top, and states are counted down to −12 eV, or −17 for Te 5s, Te 5p, Se 4p and S 3p. A shell may have gaps between its marks, so its centre is a mean and needn't be a level. Weight in a distant band can pull a mark far out, and the centre too.", "The remaining notes are on the crystal's structure and ground state.", "The crystal's relaxation moved far from the starting structure.", "Another structure of this formula, one from OQMD in space group Cc too but with its atoms arranged differently, lies 12 meV per atom below the crystal."]}, "run_times": {"this_property": ["Our DFT code, r²SCAN+rVV10 single point with density of states (12 atoms, 5×5×5 k-mesh, 900-point k-mesh for the density of states): 94 s on 16 vCPUs (AMD EPYC)."]}}